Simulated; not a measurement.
{"formula": "Sr2MgBiSb", "space_group": "Cmc2_1", "property": "point defect", "of": {"defect": "La on Sr's site", "site": ["Sr", "4a", 0, 0.0262, 0]}, "method": {"name": "HSE06 supercell at one k-point, with the atoms held where r²SCAN+rVV10 left them after a search in PBEsol, and corrected for its size", "program": "VASP 6.6.1, with our DFT code for the band gap and the permittivities, and pydefect 0.10.1 for the correction"}, "notes": ["Charges from +1 to −1 were calculated, in a supercell of 50 atoms whose images lie 12.2 Å apart. There, at one mean-value k-point, away from Γ, VASP relaxed twelve defect structures with PBEsol, and then, with r²SCAN+rVV10, the best at each charge that the defect held. A relaxation stops, often at its first step in the second functional, once it is predicted to gain under 4 meV more in the first or 8 meV in the second, and that gain is counted. One that runs out of steps may have up to 50 meV left. The size correction (after Kumagai and Oba) uses a static permittivity of 14.9 to 15.8 by axis. Of two sites it is on the one that is lowest at a charge of +1, by 0.16 eV in PBEsol. Its other charges were started only there, and on another site its levels may differ.", "Only the nearest neighbours are listed, so longer bonds may be left out.", "A shallow level's depth isn't the hybrid's own, since the model takes its mass and permittivity from the study in r²SCAN.", "The remaining notes are on the crystal's structure and ground state.", "Without spin–orbit coupling, the gap in r²SCAN+rVV10 of a compound of Pb, Bi or Po can be far wider than the real one, as it is in PbTe and Bi₂Te₃.", "With spin–orbit coupling a gap in r²SCAN+rVV10 is usually too narrow, so it needn't be nearer the real one than the gap without."], "caution": "Some of these results are doubtful; see the notes after them.", "values": {"host_band_gap_eV": 1.18, "stable_charges": [1, 0], "transition_levels": [{"charges": "+1/0", "above_valence_band_eV": 1.16, "below_conduction_band_eV": 0.02, "kind": "shallow donor"}]}, "structure": {"cell": {"a": 4.822, "b": 18.128, "c": 7.845}, "sites": [["Sr", "4a", 0, 0.0262, 0], ["Sr", "4a", 0, 0.1993, 0.3149], ["Mg", "4a", 0, 0.4051, 0.1557], ["Bi", "4a", 0, 0.173, 0.7501], ["Sb", "4a", 0, 0.4371, 0.7875]], "relaxed_in": "r²SCAN+rVV10", "starting_structure": "a calculated one from the Open Quantum Materials Database"}, "ground_state": {"method": "r²SCAN+rVV10", "program": "our DFT code", "energy_above_hull_meV_per_atom": 0, "magnetic_order": "none"}, "notes_on_the_results": {"notes": ["VASP then ran HSE06 on two of the defect's structures and on the perfect cell, with the atoms held. Those are the states that were stable in r²SCAN or might become so, with any other spin that lay lowest in PBEsol but that neither of the two could hold, and the hybrid hasn't tested any other charge. The valence-band top is the perfect cell's highest level, moved by r²SCAN's step from its k-point to the true top, and the gap of 1.2 eV is HSE06's by our DFT code. These values leave out spin–orbit coupling, which narrows the ground state's gap by 0.34 eV.", "As the Fermi level rises through the gap, the defect's charge goes from +1 to 0. (+1/0) is shallow: no deeper state of its electron was found, and a hydrogen-like model with a calculated band mass of 0.3 free-electron masses binds it by roughly 0.017 eV. No negative state was found to be stable in the gap.", "Counting from the valence-band top, the study from r²SCAN+rVV10's energies, in the same gap, has (+1/0) shallow, about 0.017 eV from the conduction-band bottom by a hydrogen-like model.", "At a charge of +1, it has 1 Bi at 3.23 Å, 4 Sb at 3.26 to 3.31 Å, 4 Mg at 3.48 to 3.86 Å and 1 Sr at 4.06 Å, where Sr had 1 Bi at 3.31 Å, 4 Sb at 3.36 Å, 4 Mg at 3.48 to 3.83 Å and 1 Sr at 3.99 Å.", "Where La has a partly filled d or f shell, its levels are less sure, since its structures and spins come from semilocal functionals, and a hybrid too can misplace such a shell. At a charge of −1 the extra electrons spread widely from each of the search's usual starting structures that settled in PBEsol, whose conduction band lies too low. So four distorted starting structures were relaxed again at a k-point where that band lies 0.16 eV higher. None gave a settled structure with those electrons localised in the gap. A DX centre isn't ruled out."], "on_the_method": {"known_error": "Twenty donors' levels were 0.13 eV from measured ones on average, but the eight deeper than 0.1 eV were 0.3 off and the worst 1.2."}}, "run_times": {"this_property": ["Our DFT code, r²SCAN single point, 2 runs (10 atoms): 14 s (36 k-points) and 28 s (144 k-points) on 4 vCPUs (AMD EPYC).", "Our DFT code, r²SCAN single point with band energies, 2 runs (10 atoms, 36 k-points): 17 s (bands at 17 k-points) and 34 s (bands at 62 k-points) on 4 vCPUs (AMD EPYC).", "Our DFT code, HSE06 single point with band energies (10 atoms, 48 k-points, bands at 1 k-point): 2.0 min on 16 vCPUs (AMD EPYC).", "Our DFT code, r²SCAN single point with band energies (10 atoms, 48 k-points, bands at 4 k-points): 8 s on 4 vCPUs (AMD EPYC).", "Our DFT code, r²SCAN DFPT Γ-point phonons, permittivity and Born charges with their ground state (10 atoms, 80 k-points, 270-point k-mesh for the density and further k-points of its own for the field's response): 1.7 min on 16 vCPUs (AMD EPYC).", "pydefect, finite-size charge corrections, 14 runs: 2 to 3 s each on 4 vCPUs, summing to 29 s.", "Its runs, timed or not, include those on the perfect crystal, and the semilocal search for the defect's structures."]}}